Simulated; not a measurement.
{"formula": "BaAgCuF6", "space_group": "P312", "property": "band gap and magnetic moments under pressure", "method": {"name": "r²SCAN, from cells of slightly less and more volume with the shape and atoms relaxed, at 0 K", "program": "dft", "known_error": "In our tests of r²SCAN on nine mostly stiff crystals without moments, the gap's dE/d ln V was on average 1.0 eV from the measured one and its dE/dP 7 meV per GPa, though a soft crystal's error per GPa can be many times that, and those tests say nothing of a magnet's slopes."}, "notes": ["The remaining notes are on the crystal's structure and ground state.", "r²SCAN can choose the wrong magnetic order, or give one to a crystal that really has none."], "caution": "Some of these results are doubtful; see the notes after them.", "values": {"gap_slope_with_pressure_meV_per_GPa": -0.9, "gap_slope_with_log_volume_eV": 0.05, "least_direct_gap_slope_with_log_volume_eV": 0.08, "log_moment_slope_with_log_volume": 0.03, "hydrostatic_bulk_modulus_GPa": 51.9}, "structure": {"cell": {"a": 5.765, "c": 5.201}, "sites": [["Ag", "1a", 0, 0, 0], ["Ba", "1d", "1/3", "2/3", 0.5], ["Cu", "1e", "2/3", "1/3", 0], ["F", "6l", 0.3899, 0.0623, 0.7923]], "relaxed_in": "r²SCAN", "starting_structure": "a calculated one from the Alexandria database"}, "ground_state": {"method": "r²SCAN", "program": "dft", "energy_above_hull_meV_per_atom": 61, "band_gap_eV": 0.42, "magnetic_order": "ferromagnetic", "kind_of_order_is_decided_in_this_method": false}, "notes_on_the_results": {"notes": ["With 2% less and more volume (steps of 0.02 in ln V), and the shape and atoms relaxed, in the same magnetic order, the pressure changes by +1.06 and −1.02 GPa, which is a bulk modulus of 51.9 GPa. Each 1% of volume changes a by 0.13% and c by 0.74%.", "The r²SCAN gap changes by −1 meV when squeezed and by +1 meV when stretched, so dE/d ln V is 0.05 eV and dE/dP is −0.9 meV per GPa.", "The least direct gap changes by −2 meV when squeezed and by +1 meV when stretched, so its dE/d ln V is 0.08 eV and its dE/dP is −1.5 meV per GPa.", "The integral of the spin density's size, which is 0.24 μB per atom, changes by −0.06% when squeezed and by +0.06% when stretched, so d ln m/d ln V is 0.03. The net moment doesn't change.", "A slope of under 1 eV in the volume is within the method's error, so even its sign is unsure.", "The remaining notes are on the crystal's structure and ground state.", "The magnetic order is undecided, since the lowest states are too close to rank with confidence.", "The gap depends on the order: in r²SCAN and on the same k-points, another state, with opposed spins and no net moment, has a gap that is 0.06 eV wider.", "Without a U, the gap in r²SCAN of a compound with moments on an open d shell can be several times too narrow."]}, "run_times": {"this_property": ["r²SCAN relaxation in a fixed cell, 7 runs (9 atoms, 7×7×7 k-mesh, spin-polarised): from 9 s (1 step) to 26 s (4 steps) on 16 vCPUs (AMD EPYC), summing to 2.0 min.", "r²SCAN single point with band energies, 3 runs (9 atoms, 7×7×7 k-mesh, bands at 42 k-points, spin-polarised): 12 to 14 s each on 16 vCPUs (AMD EPYC), summing to 40 s.", "Together these used 43 vCPU-minutes."]}}